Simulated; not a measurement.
{"formula": "ZrAu4Al2", "space_group": "Pnma", "property": "Bader charges", "method": {"name": "r²SCAN, with Bader's analysis of the density", "program": "our DFT code", "known_error": "In our tests on over 100 crystals, our DFT code's and VASP's mean charges of an element differed by 0.01 e in the median, and by about 0.3 e at most, in perchlorates, where our DFT code's match a calculation with all the electrons."}, "notes": ["Sites are numbered by element in the order of the structure's list, and are given only where an element's atoms differ by 0.05 e or more.", "A Bader charge is not an oxidation state: in a salt it's usually smaller, and in an alloy it also counts how the atoms share the space.", "Our own script averages the atoms' charges, and gives any maximum of the density on a bond between two like atoms of a non-metal or metalloid to those atoms.", "Electrons between the atoms, as in an electride, count as an atom's unless the density has a maximum there.", "The values leave out spin–orbit coupling."], "values": {"mean_charges_e": {"Zr": 1.75, "Au": -1.4, "Al": 1.92}, "charges_of_unlike_sites_e": {"Au1": -1.21, "Au2": -1.51, "Au3": -1.54, "Au4": -1.33}, "mean_basin_volumes_Å3": {"Zr": 14.6, "Au": 24.4, "Al": 6.4}}, "structure": {"cell": {"a": 16.71, "b": 4.325, "c": 6.929}, "sites": [["Zr", "4c", 0.1444, 0.25, 0.0442], ["Au", "4c", 0.0658, 0.25, 0.4635], ["Au", "4c", 0.3041, 0.25, 0.2723], ["Au", "4c", 0.3144, 0.25, 0.8451], ["Au", "4c", 0.4635, 0.25, 0.3835], ["Al", "4c", 0.2125, 0.25, 0.5659], ["Al", "4c", 0.4647, 0.25, 0.7542]], "relaxed_in": "r²SCAN", "starting_structure": "a calculated one from the Alexandria database"}, "ground_state": {"method": "r²SCAN", "program": "our DFT code", "energy_above_hull_meV_per_atom": 36, "magnetic_order": "none"}, "run_times": {"this_property": ["Our DFT code, r²SCAN single point with Bader charges (28 atoms, 160 k-points): 60 s on 16 vCPUs (Intel Xeon)."]}}